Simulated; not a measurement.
{"formula": "TaCoIrCu", "space_group": "F-43m", "property": "optical response and colour of a metal", "method": {"name": "r²SCAN", "program": "dft", "known_error": "In our tests on 21 metals, its reflectance near 633 nm missed the measured one by 4 percentage points in the median, but by 19 to 28 in copper, TiN and AuAl₂, and in an earlier test by 38 in VN."}, "notes": ["The spectrum is that of independent particles, without local fields or spin–orbit coupling. The free electrons' damping isn't calculated, but taken as 0.1 eV. The transitions between bands are smeared by 0.1 eV, and their lifetimes, which would smooth peaks and dips, are left out.", "A reflectance is a flat surface's at normal incidence, and the colour is that of its mirror reflection in daylight. They and ε are means over polarisations. The film is free-standing and has that mean ε, and the sunlight is AM1.5G. The sphere is far smaller than the wavelength, and a value for a range is a mean over photon energy. The dip is the lowest clear local minimum from 390 to 750 nm, and its place is only rough.", "The lowest plasmon is taken as the first energy at which ε₁ rises through zero with an ε₂ under 2, or under 5 if that zero is sharp. The strongest peak of energy loss can lie far higher. Over 8 eV ε₁ often grazes zero, so the plasmon can be many eV wide, and another zero could have counted. Its energy hasn't been tested against measurement.", "The remaining notes are on the crystal's structure and ground state.", "r²SCAN puts the magnetic metals Cr, Fe and Co too low in energy beside many of their compounds, so one that has been made can seem unstable, most of all where that element is among its competing phases.", "A non-collinear magnetic order, of which none was calculated, may be lower.", "r²SCAN can give a metal moments that are too large, or that the real one lacks, and can choose the wrong order."], "caution": "Some of these results are doubtful; see the notes after them.", "structure": {"cell": {"a": 6.03}, "sites": [["Ta", "4a", 0, 0, 0], ["Co", "4c", 0.25, 0.25, 0.25], ["Ir", "4d", 0.75, 0.75, 0.75], ["Cu", "4b", 0.5, 0.5, 0.5]], "relaxed_in": "r²SCAN", "starting_structure": "a calculated one from the Alexandria database"}, "values": {"unscreened_plasma_energy_of_free_electrons_eV": 3.53, "polarisation_of_plasmon_and_onset": "in the direction in which the crystal conducts best", "lowest_plasmon_eV": 15.94, "interband_onset_eV": null, "reflectance_percent": {"450 nm": 46, "550 nm": 52, "633 nm": 52, "650 nm": 52}, "permittivity_at_633_nm": {"ε1": 6.4, "ε2": 22}, "dip_in_reflectance": {"wavelength_nm": 470, "reflectance_percent": 45}, "interband_ε2": {"0.5 eV": 62, "0.75 eV": 45, "1 eV": 33, "1.25 eV": 29, "1.5 eV": 30, "2 eV": 22, "3 eV": 21, "5 eV": 10}, "colour_CIELAB": {"L*": 77, "a*": 0, "b*": 5, "C*": 5}, "sunlight_absorbed_by_an_opaque_piece_percent": 44, "daylight_through_a_10_nm_film_percent": 21, "width_of_hyperbolic_range_eV": null, "absorption_of_a_small_sphere_in_water_um2_per_um3": {"400 to 700 nm": 10, "700 to 1350 nm": 4.4}, "mean_interband_ε2_from_800_to_2500_nm": 37}, "ground_state": {"method": "r²SCAN", "program": "dft", "energy_above_hull_meV_per_atom": 66, "magnetic_order": "antiferromagnetic"}, "notes_on_the_results": {"notes": ["The free electrons' plasma energy is 3.53 eV (3.8 along a, 3.8 along b and 2.9 along c). The plasmon is given for light polarised in the direction in which the crystal conducts best. That polarisation's ε₁ first rises through zero at 0.97 eV, but with an ε₂ of 31 that is too damped to count as a plasmon. The lowest zero that is sharp, or has little loss, is the plasmon at 15.94 eV.", "Up to 8 eV, the mean ε₂ of the transitions between bands has a local peak of 26 at 3.4 eV. For light polarised in the direction in which the crystal conducts best, the ε₂ of the transitions between bands is already over 1 at 0.3 eV, the lowest energy that is looked at, so no onset is given. A clear window, in which it stays under 1 just above the plasmon, is looked for only where the plasmon lies under 5 eV.", "Between 0.5 and 5 eV, a small sphere of it in water absorbs with its most prominent peak at 2.48 eV, where its cross-section for each volume is 13 μm² per μm³ and ε is 2.6 + 19i for the polarisation that absorbs most. By 5 eV that cross-section has risen further, to 54. The sphere's plasmon needs ε₁ near −3.5 and a small ε₂.", "From 0.36 eV to 0.97 eV, ε₁ is negative for one polarisation and positive for another, and that is the widest of several such stretches. But to count as hyperbolic it has to be larger in size than ε₂ in both, and no such range is 0.05 eV wide. Within that stretch it comes nearest at 0.69 eV, where ε is −12 + 50i along a and 12 + 53i along c.", "r²SCAN puts the filled d bands of Cu too high, so any transitions from them begin too low, in a true metal by some tenths of an eV. These are the figures of the magnetic order that is given, and can change much with that order. The plasma energy and colour can be far off if the moments are false. Its magnetic order, with its orbitals, has less symmetry than the structure, and so adds to any difference between polarisations. Domains, or warmth, would average that part out.", "The order of its spins splits polarisations that the structure makes alike, so its contrast between polarisations and any hyperbolic range may owe something to that order, and aren't given as values.", "The remaining notes are on the crystal's structure and ground state.", "In its magnetic order, a distortion strains the crystal by up to 2.2%, which is averaged out in the structure that is given."]}, "run_times": {"this_property": ["r²SCAN single point with independent-particle optics (8 atoms, 2,048 k-points, 132 bands, k·p interpolation between the k-points, spin-polarised): 5.3 min on 16 vCPUs (Intel Xeon)."]}}